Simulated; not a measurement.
{"material": "amorphous SiO₂/largely crystalline HfO₂ with an oxide layer of 50% Ce and 50% In", "family": "dipole layers between amorphous silica and largely crystalline hafnia", "design": {"dopant": "Ce", "codopant": "In", "share": 50}, "added_cations_1e14_per_cm2": {"Ce": 3.63, "In": 3.63}, "method": "Learned potentials made this structure. NEP89 quenched the two films, and PET-MAD relaxed them, and then, with every mass set to 25 u, melted the middle of the stack at 5000 K, held it at 3200 K for 4.5 ps, cooled it to 1400 K in 9 ps and then to 100 K, and relaxed it. r²SCAN at 500 eV (PAW, Γ point, dipole correction) then relaxed it for up to 12 steps, towards 0.12 eV/Å. Atoms tagged 0 stayed where the potentials put them, and those tagged 2 moved as one body. The undoped stacks' and crystalline oxides' values were calculated beforehand in the DFT code, with the same PAW files. A threshold shift is the vacuum step of a blank, which is the same stack with a layer of HfO₂, less this stack's.", "check_against_measurements": "This method missed its check: for six elements, differences between mean shifts were 0.32 V off, where 0.25 was allowed and predicting no change gives 0.44. That supports a large change's direction, and not its size. The other quantities are unchecked. No measured shift was compared for Ce. No measured shift was compared for In.", "limits": "There is no silicon channel, gate metal or fixed charge, and the layer was put at the interface by hand. The potentials have no explicit long-range electrostatics. PET-MAD's energies favour large dipoles more than r²SCAN's do, so it probably exaggerates differences between layers. The slab's free faces can set its gap. The melt's height is fixed by an assumed volume for each oxide, which the added thickness mostly repeats.", "note": "This is one small glass. Its step scatters from glass to glass by 0.6 to 1.2 V, depending on the layer, so only the mean of many is a prediction. A state's shares are as the DFT code divides it among the atoms, and another division would give other shares.", "zero_of_the_shifts": "The blank only adds HfO₂ to HfO₂, which should shift nothing, yet its vacuum step lies 0.26 ± 0.05 V from that of the stack with no layer, for an unknown cause. So the zero of these shifts is unsure by about that much, and those from the blank were mostly more negative than the measured ones.", "threshold_shift_of_all_cells_V": {"mean": -0.339, "standard_error": 0.061, "cells": 121, "mean_from_the_stack_with_no_layer": -0.083}, "r2SCAN": {"vacuum_step_hafnia_less_silica_eV": -2.293, "slab_gap_eV": 1.129, "highest_filled_state_shares": {"O": 0.95, "Si": 0.02, "Hf": 0.0, "In": 0.02, "Ce": 0.0}, "lowest_empty_state_shares": {"O": 0.05, "Si": 0.0, "Hf": 0.0, "In": 0.0, "Ce": 0.95}, "threshold_shift_V": 1.546, "largest_force_left_eV_per_angstrom": 0.106, "dopants": {"Ce": {"effective_coordination_number": 4.7, "oxygen_bond_angstrom": 2.208, "share_of_its_oxygens_on_Si": 0.35, "share_of_its_oxygens_on_Hf": 0.7}, "In": {"effective_coordination_number": 4.77, "oxygen_bond_angstrom": 2.098, "share_of_its_oxygens_on_Si": 0.76, "share_of_its_oxygens_on_Hf": 0.24}}, "Si_O_Si_bridges": 35, "oxygens_on_one_Si": 27, "O_O_bonds": 0}, "structure_from_the_learned_potentials": {"cell_angstrom": [10.5, 10.5, 29.0], "elements": "O Si Si O Si Si O O O O O O O O Si Si O Si O O Si O Si O O O O O O O O O Si Si Si Si O Si O O O O O O O O O Si Si Si O O Si O Si Si Si O O Si O Si O O O O O O O O Si O O O O Hf O Hf Hf O O Hf O O Hf O O O O O O O O O Hf O O O O Hf Hf O Hf Hf Hf O O Hf O Hf O O Hf Hf Hf O Hf O Hf Hf O Hf O O O O O O O O O O O O Hf O O Hf O O Hf Hf O O O O O In In O In O Ce O O Ce Ce Ce O O O O O O O In", "tags": "0011110101001001111010101000011110000011100111111000010001011110000010012121122121112112222211121212122112222122222112121111111221211112222112121111111111111111111111", "positions_angstrom": [[3.792, 8.636, 7.77], [7.759, 6.128, 6.037], [9.997, 1.21, 9.603], [7.655, 0.926, 19.296], [0.149, 8.569, 9.052], [0.829, 7.729, 14.199], [2.529, 9.743, 5.841], [4.042, 5.063, 9.944], [0.84, 8.974, 7.644], [9.426, 7.539, 8.813], [9.82, 1.981, 8.173], [0.315, 0.647, 6.153], [1.074, 7.902, 10.16], [5.934, 2.507, 5.747], [5.158, 8.145, 8.511], [7.508, 7.708, 18.066], [10.192, 2.648, 12.978], [3.182, 1.274, 9.193], [3.917, 3.629, 12.158], [5.305, 6.587, 8.129], [0.203, 5.439, 15.91], [7.894, 6.068, 7.648], [4.866, 4.732, 16.224], [7.062, 10.428, 5.701], [8.654, 1.404, 10.468], [6.581, 5.103, 5.589], [7.075, 1.338, 7.899], [5.059, 8.904, 5.464], [7.426, 7.683, 5.628], [5.014, 8.421, 10.094], [1.237, 6.499, 15.246], [6.04, 4.818, 15.082], [0.594, 1.45, 12.314], [0.003, 4.905, 6.176], [1.467, 10.311, 6.926], [2.9, 5.617, 5.97], [6.392, 8.9, 7.769], [5.436, 4.038, 6.054], [1.701, 4.663, 11.209], [4.508, 6.302, 16.453], [0.684, 1.636, 10.66], [0.161, 3.307, 6.023], [8.515, 2.015, 5.85], [6.276, 2.822, 10.039], [7.819, 2.875, 15.574], [6.118, 0.201, 10.25], [2.901, 2.72, 9.822], [6.791, 3.523, 14.445], [6.08, 1.489, 9.17], [7.073, 1.446, 6.28], [10.377, 5.223, 7.775], [4.625, 1.343, 8.478], [3.629, 8.592, 6.134], [9.202, 5.316, 10.133], [6.535, 8.962, 6.13], [9.963, 1.967, 6.553], [4.356, 5.309, 8.394], [5.747, 1.185, 17.725], [9.2, 5.596, 5.455], [3.106, 4.017, 10.816], [3.421, 0.121, 10.354], [4.794, 9.872, 10.845], [9.986, 10.042, 9.535], [1.372, 5.433, 5.502], [4.016, 4.548, 5.383], [2.956, 5.472, 7.596], [5.168, 4.098, 7.67], [2.117, 0.875, 7.999], [7.759, 3.886, 13.214], [3.246, 7.139, 5.562], [9.157, 5.873, 8.628], [5.68, 2.432, 14.025], [4.066, 7.299, 23.617], [2.412, 3.599, 18.129], [0.568, 10.113, 23.572], [3.877, 7.778, 17.97], [10.486, 8.799, 15.173], [0.568, 3.493, 22.082], [4.068, 8.745, 22.095], [5.422, 4.074, 17.656], [5.82, 4.908, 21.6], [2.381, 5.085, 19.481], [0.356, 1.491, 15.859], [8.983, 10.339, 17.363], [4.067, 3.492, 22.084], [2.267, 8.536, 14.022], [6.068, 8.758, 14.737], [5.82, 10.158, 21.61], [0.567, 4.859, 23.557], [7.565, 10.112, 23.572], [7.57, 4.86, 23.557], [2.318, 4.907, 21.601], [10.165, 5.973, 17.352], [7.258, 6.25, 18.775], [2.258, 10.371, 19.422], [7.565, 2.055, 23.613], [4.248, 6.244, 19.436], [7.565, 7.3, 23.616], [2.026, 8.994, 17.934], [5.817, 6.155, 23.187], [0.58, 7.549, 18.429], [4.066, 2.053, 23.615], [0.568, 8.746, 22.097], [0.794, 2.382, 17.702], [4.1, 2.369, 18.195], [2.318, 2.378, 21.8], [9.318, 7.632, 21.806], [7.567, 8.746, 22.096], [9.316, 10.159, 21.616], [5.865, 10.275, 19.439], [5.817, 7.632, 21.804], [2.317, 10.159, 21.613], [9.317, 6.153, 23.187], [9.316, 0.911, 23.196], [2.317, 6.154, 23.187], [9.278, 2.87, 17.79], [9.224, 10.085, 19.42], [0.567, 2.055, 23.612], [7.764, 1.44, 17.24], [5.817, 0.907, 23.194], [8.259, 8.754, 13.425], [9.761, 3.084, 14.837], [1.951, 1.403, 13.217], [7.463, 3.811, 19.959], [0.596, 3.654, 19.853], [3.795, 8.82, 16.204], [7.481, 9.072, 20.081], [9.316, 2.38, 21.802], [4.071, 10.111, 23.569], [3.995, 8.989, 19.738], [4.068, 4.858, 23.558], [4.173, 3.675, 19.932], [0.577, 8.996, 19.984], [0.616, 6.205, 19.849], [8.413, 9.107, 15.376], [9.318, 4.907, 21.6], [5.816, 2.379, 21.801], [7.566, 3.494, 22.083], [2.318, 7.633, 21.805], [9.074, 8.116, 18.569], [5.805, 4.991, 19.507], [2.317, 0.91, 23.195], [0.785, 3.915, 16.085], [0.567, 7.299, 23.616], [7.403, 0.329, 15.536], [2.28, 6.49, 17.982], [3.857, 0.691, 14.863], [3.55, 2.656, 13.874], [5.866, 0.314, 14.031], [0.155, 7.194, 12.888], [0.407, 6.18, 11.108], [9.53, 5.063, 14.875], [2.055, 10.405, 15.439], [7.41, 0.844, 12.684], [3.784, 3.618, 15.768], [9.312, 4.719, 19.266], [8.477, 9.839, 11.722], [4.416, 7.813, 14.491], [2.545, 1.106, 17.568], [4.909, 9.647, 12.434], [6.056, 8.573, 18.138], [4.049, 0.997, 19.666], [7.796, 7.61, 16.477], [10.293, 0.05, 12.542], [0.47, 0.906, 19.152], [7.513, 2.712, 11.604]]}, "structure_after_r2SCAN": {"cell_angstrom": [10.5, 10.5, 29.0], "elements": "O Si Si O Si Si O O O O O O O O Si Si O Si O O Si O Si O O O O O O O O O Si Si Si Si O Si O O O O O O O O O Si Si Si O O Si O Si Si Si O O Si O Si O O O O O O O O Si O O O O Hf O Hf Hf O O Hf O O Hf O O O O O O O O O Hf O O O O Hf Hf O Hf Hf Hf O O Hf O Hf O O Hf Hf Hf O Hf O Hf Hf O Hf O O O O O O O O O O O O Hf O O Hf O O Hf Hf O O O O O In In O In O Ce O O Ce Ce Ce O O O O O O O In", "tags": "0011110101001001111010101000011110000011100111111000010001011110000010012121122121112112222211121212122112222122222112121111111221211112222112121111111111111111111111", "positions_angstrom": [[3.792, 8.636, 7.77], [7.759, 6.128, 6.037], [9.928, 1.151, 9.553], [7.152, 0.988, 19.08], [0.198, 8.563, 9.064], [0.39, 7.933, 13.997], [2.529, 9.743, 5.841], [3.999, 5.113, 9.939], [0.84, 8.974, 7.644], [9.478, 7.506, 8.878], [9.82, 1.981, 8.173], [0.315, 0.647, 6.153], [1.167, 7.903, 10.142], [5.934, 2.507, 5.747], [5.158, 8.145, 8.511], [6.98, 8.03, 18.147], [9.681, 2.766, 12.624], [3.165, 1.333, 9.154], [3.784, 3.688, 12.082], [5.305, 6.587, 8.129], [-0.21, 5.618, 15.598], [7.894, 6.068, 7.648], [4.428, 4.949, 15.966], [7.062, 10.428, 5.701], [8.54, 1.314, 10.348], [6.581, 5.103, 5.589], [7.075, 1.338, 7.899], [5.059, 8.904, 5.464], [7.426, 7.683, 5.628], [4.966, 8.43, 10.084], [0.865, 6.637, 14.927], [5.59, 5.008, 14.816], [0.251, 1.571, 12.224], [0.003, 4.905, 6.176], [1.467, 10.311, 6.926], [2.9, 5.617, 5.97], [6.392, 8.9, 7.769], [5.436, 4.038, 6.054], [1.598, 4.742, 11.157], [4.052, 6.507, 16.163], [0.559, 1.669, 10.619], [0.161, 3.307, 6.023], [8.515, 2.015, 5.85], [6.258, 2.849, 10.017], [7.412, 3.151, 15.493], [6.049, 0.202, 10.231], [2.814, 2.786, 9.738], [6.387, 3.687, 14.307], [6.078, 1.511, 9.163], [7.073, 1.446, 6.28], [10.377, 5.223, 7.775], [4.625, 1.343, 8.478], [3.629, 8.592, 6.134], [9.126, 5.269, 10.118], [6.535, 8.962, 6.13], [9.963, 1.967, 6.553], [4.356, 5.309, 8.394], [5.28, 1.423, 17.477], [9.2, 5.596, 5.455], [2.999, 4.082, 10.737], [3.345, 0.185, 10.325], [4.699, 9.899, 10.764], [9.991, 10.0, 9.538], [1.372, 5.433, 5.502], [4.016, 4.548, 5.383], [2.956, 5.472, 7.596], [5.168, 4.098, 7.67], [2.117, 0.875, 7.999], [7.446, 3.96, 13.142], [3.246, 7.139, 5.562], [9.157, 5.873, 8.628], [5.32, 2.541, 14.005], [3.549, 7.407, 23.291], [1.9, 3.781, 17.838], [0.051, 10.221, 23.246], [3.388, 7.95, 17.678], [10.047, 8.885, 15.079], [0.051, 3.601, 21.756], [3.551, 8.853, 21.769], [4.985, 4.285, 17.38], [5.303, 5.016, 21.275], [1.88, 5.257, 19.176], [-0.246, 1.684, 15.613], [8.55, 10.508, 17.147], [3.55, 3.6, 21.758], [1.795, 8.775, 13.78], [5.693, 8.946, 14.704], [5.303, 10.266, 21.285], [0.05, 4.966, 23.231], [7.048, 10.22, 23.246], [7.053, 4.968, 23.231], [1.801, 5.015, 21.275], [9.688, 6.176, 17.0], [6.752, 6.493, 18.717], [1.77, 10.519, 19.123], [7.048, 2.163, 23.287], [3.738, 6.399, 19.145], [7.048, 7.407, 23.29], [1.545, 9.182, 17.604], [5.3, 6.263, 22.861], [0.12, 7.72, 18.084], [3.548, 2.161, 23.289], [0.051, 8.854, 21.772], [0.283, 2.565, 17.44], [3.596, 2.585, 17.856], [1.801, 2.486, 21.474], [8.801, 7.74, 21.48], [7.05, 8.854, 21.77], [8.799, 10.266, 21.29], [5.294, 10.48, 19.124], [5.3, 7.74, 21.478], [1.8, 10.267, 21.287], [8.8, 6.261, 22.861], [8.799, 1.019, 22.87], [1.8, 6.262, 22.861], [8.789, 3.044, 17.654], [8.824, 10.24, 19.138], [0.05, 2.163, 23.286], [7.307, 1.644, 17.053], [5.3, 1.015, 22.868], [7.859, 8.872, 13.385], [9.27, 3.282, 14.533], [1.475, 1.746, 13.264], [6.963, 3.961, 19.632], [0.086, 3.819, 19.541], [3.304, 8.995, 15.918], [6.934, 9.057, 19.645], [8.799, 2.488, 21.476], [3.554, 10.219, 23.243], [3.428, 9.136, 19.49], [3.551, 4.966, 23.232], [3.673, 3.812, 19.612], [0.153, 9.145, 19.688], [0.116, 6.359, 19.517], [7.936, 9.259, 15.352], [8.801, 5.015, 21.274], [5.298, 2.487, 21.475], [7.049, 3.602, 21.757], [1.801, 7.741, 21.479], [8.691, 8.268, 18.412], [5.308, 5.17, 19.226], [1.8, 1.017, 22.869], [0.288, 4.076, 15.824], [0.05, 7.407, 23.29], [7.009, 0.553, 15.37], [1.803, 6.638, 17.663], [3.459, 0.761, 14.575], [3.217, 2.787, 13.758], [5.571, 0.472, 13.837], [-0.299, 7.461, 12.642], [0.289, 6.255, 11.052], [9.156, 5.27, 14.512], [1.575, 10.605, 15.179], [7.212, 0.97, 12.58], [3.337, 3.806, 15.592], [8.798, 4.939, 18.962], [8.249, 9.854, 11.681], [4.026, 8.074, 14.23], [2.033, 1.308, 17.229], [4.714, 9.666, 12.356], [5.408, 8.785, 17.896], [3.529, 1.158, 19.323], [7.272, 7.879, 16.525], [10.072, 0.145, 12.565], [-0.015, 1.061, 18.886], [7.638, 2.816, 11.477]]}, "run_times": ["melt and quench of 2 cells with the learned potential PET-MAD, 64 runs (166 atoms): 2,064 to 6,425 s each on 4 vCPUs (AMD EPYC, Intel Xeon).", "r²SCAN relaxation, 127 runs (166 atoms): 439 to 4,465 s each on 16 vCPUs (AMD EPYC, Intel Xeon).", "HSE06 single point, 4 runs (166 atoms): 802 to 1,595 s each on 16 vCPUs (AMD EPYC, Intel Xeon).", "r²SCAN relaxation, with no result as it passed its time limit: 21,604 s on 16 vCPUs (AMD EPYC)."]}